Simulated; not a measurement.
{"material": "amorphous B₅₃H₄₇ at 1.362 g/cm³", "family": "covalent amorphous films", "design": {"base": "B", "second": "H", "second_percent": 47, "third": null, "third_percent": 0, "fourth": null, "fourth_percent": 0, "packing": 76}, "method": "VASP, version 6.6.1. Learned potentials (NEP89, and with Si also a NEP fitted to PBEsol) cool six melts of 100 to 155 atoms at the design's density, with springs that keep H₂, N₂ and O₂ from forming, and with Si also keep O from bonding to C or H. Each melt is cooled at four rates, and PET-MAD anneals the lowest in energy of those with no crystallites or stacked layers, so a design can end amorphous only because it was cooled faster. r²SCAN+rVV10 (PAW, one k-point) relaxes each glass's atoms at 0 K, and gives its stresses under strains of 1.5%, in which the potential proposes how the ions follow. Directions in which it slides are pinned, which can raise a modulus and lower κ, and a cell over 1.6 times as stiff as the median is left out. On four cells, r²SCAN gives the spectrum of independent electrons, whose empty bands are raised by HSE06's shift, and a finite field gives ε∞ and the Born charges, for κ. Where those miss their sum rule by over 0.015 e an atom the field is run again, and one that stays over 0.1 is left out. The index is from that ε∞, with the spectrum's dispersion. A cell has no ε∞ where its r²SCAN gap at the field's one k-point is under 0.25 eV, or where ε∞ differs by over 1.4 times between axes, is over 20, or lies far above its own spectrum's sum. Each cell's numbers of atoms are rounded so that it has an even number of electrons. The random starts are fixed, so a design always gives the same cells, and designs a point or two apart often share some.", "check_against_measurements": {"summary": "Against measurements on deposited films, at their measured densities, this method's mean error, and its root-mean-square error in a change, were: Young's modulus 15% high and 31% (9 cases, and 4 with no value); index 31% high and 76% (10 cases, and 7 with no value); dielectric constant κ 4% low and 23% (13 cases, and 1 with no value). Over amorphous materials of all sorts, they were 1% high and 2% for 50 bond lengths, and 1% high and 13% for 53 coordination numbers. The index did no better than predicting no change. No formation energy or thermal conductivity was compared.", "properties": {"Young's modulus": {"bar": "missed, with an error in a change of 31%, against a bar of 22% and 143% for predicting no change", "least_change_taken_as_resolved": "37%"}, "dielectric constant κ": {"bar": "missed, with an error in a change of 23%, against a bar of 15% and 40% for predicting no change", "least_change_taken_as_resolved": "27%"}, "mean bond length": {"bar": "missed, with an error in a change of 2.7% among films, against a bar of 2% and 22% for predicting no change", "least_change_taken_as_resolved": "4%"}, "mean coordination number": {"bar": "missed, with an error in a change of 13% (15% among films), against a bar of 10% and 69% for predicting no change", "least_change_taken_as_resolved": "17%"}}, "failed": {"refractive index": "an error in a change of 76%, against a bar of 3.5% and 18% for predicting no change"}}, "no_result": "Too few cells gave a relaxed glass. At this density 6 of the 6 melts ended with a large hole, or with no network that runs through the cell in all three directions, and are left out.", "run_times": ["melt and quenches on learned NEPs in LAMMPS, and an anneal on PET-MAD-S 1.6, 6 runs (148 to 150 atoms): 6,110 to 8,866 s each on 4 vCPUs (AMD EPYC)."]}